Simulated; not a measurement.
{"series": "Core levels after adsorption of aldehydes and ketones on bare Mo(110)", "what_changes": "the groups on the carbonyl", "about": "These values are gathered from the members' own records, and the series may have further members that aren't given here. A pair of members is compared in the methods that have both. The methods disagree on it if two put it in opposite orders, each by more than any stated margin, and it's otherwise too close to tell if one is within that margin. Signs are counted likewise. A percentage is null where the mean size is within the margin. Agreement between methods doesn't show that they're right.", "quantities": [{"quantity": "O 1s binding energy from the Fermi level, in eV", "methods_and_checks": ["Plane-wave PAW DFT in VASP 6.6.1, as the difference of total energies with and without a core hole, corrected on a surface for the hole's periodic images. Each functional takes the same structure, which r²SCAN+rVV10 in our DFT code relaxed, mostly from a learned potential's proposal. Each element's binding energies are tied to one measured line, so the functionals' agreement on their size shows little, and it's their changes between members that test them. The runs have a frozen core, and on our test molecules r²SCAN's 2p shifts of Al, Si, P and S were on average 6 to 7% larger than all-electron PySCF's, by up to 0.6 eV, and some metals' were off by as large a share or more. A small shift whose initial- and final-state parts nearly cancel can be off by a larger one. A member with unlike atoms of an element gives the sort that its note names. Unless the quantity names an element, that atom can be of another element from one member to the next, as the one that binds comes first. Outside metals each face has its own zero, its vacuum level, so a change of binding energy between faces includes that of their potentials, and spectra wouldn't show it as it stands. Members can differ in their site and coverage, and their own records have the known errors."], "members": [{"member": "HCHO", "note": "1s of O in HCHO, bonded to C, and to 2 Mo of the surface", "r²SCAN": 531.21, "RPBE": 531.26, "PBEsol": 531.43}, {"member": "MeCHO", "note": "1s of O in MeCHO, bonded to C, and to 2 Mo of the surface", "r²SCAN": 531.2, "RPBE": 531.25, "PBEsol": 531.43}, {"member": "acetone", "note": "1s of O in acetone, bonded to C, and to 3 Mo of the surface", "r²SCAN": 531.79, "RPBE": 531.83, "PBEsol": 532.04}, {"member": "butanal", "note": "1s of O in butanal, bonded to C, and to 2 Mo of the surface; its sort is unchecked against measurements", "r²SCAN": 531.2, "RPBE": 531.24, "PBEsol": 531.42}, {"member": "benzaldehyde", "note": "1s of O in benzaldehyde, bonded to C, and to Mo of the surface; its sort is unchecked against measurements", "r²SCAN": 530.93, "RPBE": 530.94, "PBEsol": 531.09}], "agreement": {"margin": 0.1, "all methods": {"on_each_member's_sign": {"agree": 5, "disagree": 0}, "on_each_pair's_order": {"agree": 7, "disagree": 0, "too_close_to_tell": 3}}, "RPBE against r²SCAN": {"on_each_member's_sign": {"agree": 5, "disagree": 0}, "on_each_pair's_order": {"agree": 7, "disagree": 0, "too_close_to_tell": 3}, "mean_difference": 0.038, "mean_absolute_difference_as_percent_of_the_mean_size": 0.0, "mean_absolute_difference_in_changes_between_members_as_percent_of_their_mean_size": 5.2}, "PBEsol against r²SCAN": {"on_each_member's_sign": {"agree": 5, "disagree": 0}, "on_each_pair's_order": {"agree": 7, "disagree": 0, "too_close_to_tell": 3}, "mean_difference": 0.216, "mean_absolute_difference_as_percent_of_the_mean_size": 0.0, "mean_absolute_difference_in_changes_between_members_as_percent_of_their_mean_size": 11.0}}}, {"quantity": "shift of the named atom's line from the free molecule's, in eV", "methods_and_checks": ["Plane-wave PAW DFT in VASP 6.6.1, as the difference of total energies with and without a core hole, corrected on a surface for the hole's periodic images. Each functional takes the same structure, which r²SCAN+rVV10 in our DFT code relaxed, mostly from a learned potential's proposal. Each element's binding energies are tied to one measured line, so the functionals' agreement on their size shows little, and it's their changes between members that test them. The runs have a frozen core, and on our test molecules r²SCAN's 2p shifts of Al, Si, P and S were on average 6 to 7% larger than all-electron PySCF's, by up to 0.6 eV, and some metals' were off by as large a share or more. A small shift whose initial- and final-state parts nearly cancel can be off by a larger one. A member with unlike atoms of an element gives the sort that its note names. Unless the quantity names an element, that atom can be of another element from one member to the next, as the one that binds comes first. Outside metals each face has its own zero, its vacuum level, so a change of binding energy between faces includes that of their potentials, and spectra wouldn't show it as it stands. Members can differ in their site and coverage, and their own records have the known errors."], "members": [{"member": "HCHO", "note": "1s of O in HCHO, bonded to C, and to 2 Mo of the surface; counted from free HCHO's O bonded to C", "r²SCAN": -3.61, "RPBE": -3.76, "PBEsol": -3.44}, {"member": "MeCHO", "note": "1s of O in MeCHO, bonded to C, and to 2 Mo of the surface; counted from free MeCHO's O bonded to C", "r²SCAN": -2.62, "RPBE": -2.73, "PBEsol": -2.39}, {"member": "acetone", "note": "1s of O in acetone, bonded to C, and to 3 Mo of the surface; counted from free acetone's O bonded to C", "r²SCAN": -1.35, "RPBE": -1.47, "PBEsol": -1.1}, {"member": "butanal", "note": "1s of O in butanal, bonded to C, and to 2 Mo of the surface; counted from free butanal's O bonded to C; its sort is unchecked against measurements", "r²SCAN": -2.36, "RPBE": -2.46, "PBEsol": -2.13}, {"member": "benzaldehyde", "note": "1s of O in benzaldehyde, bonded to C, and to Mo of the surface; counted from free benzaldehyde's O bonded to C; its sort is unchecked against measurements", "r²SCAN": -1.84, "RPBE": -1.92, "PBEsol": -1.67}], "agreement": {"margin": 0.1, "all methods": {"on_each_member's_sign": {"agree": 5, "disagree": 0}, "on_each_pair's_order": {"agree": 10, "disagree": 0}}, "RPBE against r²SCAN": {"on_each_member's_sign": {"agree": 5, "disagree": 0}, "on_each_pair's_order": {"agree": 10, "disagree": 0}, "mean_difference": -0.112, "mean_absolute_difference_as_percent_of_the_mean_size": 4.8, "mean_absolute_difference_in_changes_between_members_as_percent_of_their_mean_size": 3.0}, "PBEsol against r²SCAN": {"on_each_member's_sign": {"agree": 5, "disagree": 0}, "on_each_pair's_order": {"agree": 10, "disagree": 0}, "mean_difference": 0.21, "mean_absolute_difference_as_percent_of_the_mean_size": 8.9, "mean_absolute_difference_in_changes_between_members_as_percent_of_their_mean_size": 4.2}}}, {"quantity": "C 1s binding energy from the Fermi level, in eV", "methods_and_checks": ["Plane-wave PAW DFT in VASP 6.6.1, as the difference of total energies with and without a core hole, corrected on a surface for the hole's periodic images. Each functional takes the same structure, which r²SCAN+rVV10 in our DFT code relaxed, mostly from a learned potential's proposal. Each element's binding energies are tied to one measured line, so the functionals' agreement on their size shows little, and it's their changes between members that test them. The runs have a frozen core, and on our test molecules r²SCAN's 2p shifts of Al, Si, P and S were on average 6 to 7% larger than all-electron PySCF's, by up to 0.6 eV, and some metals' were off by as large a share or more. A small shift whose initial- and final-state parts nearly cancel can be off by a larger one. A member with unlike atoms of an element gives the sort that its note names. Unless the quantity names an element, that atom can be of another element from one member to the next, as the one that binds comes first. Outside metals each face has its own zero, its vacuum level, so a change of binding energy between faces includes that of their potentials, and spectra wouldn't show it as it stands. Members can differ in their site and coverage, and their own records have the known errors."], "members": [{"member": "HCHO", "note": "1s of C in HCHO, bonded to 2 H and O, and to 2 Mo of the surface", "r²SCAN": 285.25, "RPBE": 285.28, "PBEsol": 285.37}, {"member": "MeCHO", "note": "1s of C in MeCHO, bonded to H, O and C, and to 2 Mo of the surface", "r²SCAN": 285.46, "RPBE": 285.49, "PBEsol": 285.63}, {"member": "acetone", "note": "1s of C in acetone, bonded to O and 2 C, and to Mo of the surface", "r²SCAN": 285.11, "RPBE": 285.12, "PBEsol": 285.27}, {"member": "butanal", "note": "1s of C in butanal, bonded to H, O and C, and to 2 Mo of the surface; its sort is unchecked against measurements", "r²SCAN": 285.5, "RPBE": 285.52, "PBEsol": 285.64}, {"member": "benzaldehyde", "note": "1s of C in benzaldehyde, bonded to H, O and C, and to Mo of the surface; its sort is unchecked against measurements", "r²SCAN": 285.72, "RPBE": 285.69, "PBEsol": 285.81}], "agreement": {"margin": 0.1, "all methods": {"on_each_member's_sign": {"agree": 5, "disagree": 0}, "on_each_pair's_order": {"agree": 8, "disagree": 0, "too_close_to_tell": 2}}, "RPBE against r²SCAN": {"on_each_member's_sign": {"agree": 5, "disagree": 0}, "on_each_pair's_order": {"agree": 9, "disagree": 0, "too_close_to_tell": 1}, "mean_difference": 0.012, "mean_absolute_difference_as_percent_of_the_mean_size": 0.0, "mean_absolute_difference_in_changes_between_members_as_percent_of_their_mean_size": 9.5}, "PBEsol against r²SCAN": {"on_each_member's_sign": {"agree": 5, "disagree": 0}, "on_each_pair's_order": {"agree": 8, "disagree": 0, "too_close_to_tell": 2}, "mean_difference": 0.136, "mean_absolute_difference_as_percent_of_the_mean_size": 0.0, "mean_absolute_difference_in_changes_between_members_as_percent_of_their_mean_size": 13.6}}}, {"quantity": "shift from the substrate's own line, of a surface atom that the species has changed, in eV", "methods_and_checks": ["Plane-wave PAW DFT in VASP 6.6.1, as the difference of total energies with and without a core hole, corrected on a surface for the hole's periodic images. Each functional takes the same structure, which r²SCAN+rVV10 in our DFT code relaxed, mostly from a learned potential's proposal. Each element's binding energies are tied to one measured line, so the functionals' agreement on their size shows little, and it's their changes between members that test them. The runs have a frozen core, and on our test molecules r²SCAN's 2p shifts of Al, Si, P and S were on average 6 to 7% larger than all-electron PySCF's, by up to 0.6 eV, and some metals' were off by as large a share or more. A small shift whose initial- and final-state parts nearly cancel can be off by a larger one. A member with unlike atoms of an element gives the sort that its note names. Unless the quantity names an element, that atom can be of another element from one member to the next, as the one that binds comes first. Outside metals each face has its own zero, its vacuum level, so a change of binding energy between faces includes that of their potentials, and spectra wouldn't show it as it stands. Members can differ in their site and coverage, and their own records have the known errors."], "members": [{"member": "HCHO", "note": "3d5/2 of surface Mo bonded to 10 Mo, and to O of the species", "r²SCAN": -0.03, "RPBE": -0.06, "PBEsol": -0.05}, {"member": "MeCHO", "note": "3d5/2 of surface Mo bonded to 10 Mo, and to O of the species", "r²SCAN": -0.04, "RPBE": -0.06, "PBEsol": -0.05}, {"member": "acetone", "note": "3d5/2 of surface Mo bonded to 10 Mo, and to O of the species", "r²SCAN": -0.06, "RPBE": -0.08, "PBEsol": -0.07}, {"member": "butanal", "note": "3d5/2 of surface Mo bonded to 10 Mo, and to O of the species; its sort is unchecked against measurements", "r²SCAN": -0.03, "RPBE": -0.05, "PBEsol": -0.04}, {"member": "benzaldehyde", "note": "3d5/2 of surface Mo bonded to 10 Mo, and to O of the species; its sort is unchecked against measurements", "r²SCAN": 0.28, "RPBE": 0.23, "PBEsol": 0.23}], "agreement": {"margin": 0.1, "all methods": {"on_each_member's_sign": {"agree": 1, "disagree": 0, "too_close_to_tell": 4}, "on_each_pair's_order": {"agree": 4, "disagree": 0, "too_close_to_tell": 6}}, "RPBE against r²SCAN": {"on_each_member's_sign": {"agree": 1, "disagree": 0, "too_close_to_tell": 4}, "on_each_pair's_order": {"agree": 4, "disagree": 0, "too_close_to_tell": 6}, "mean_difference": -0.028, "mean_absolute_difference_as_percent_of_the_mean_size": null, "mean_absolute_difference_in_changes_between_members_as_percent_of_their_mean_size": 10.1}, "PBEsol against r²SCAN": {"on_each_member's_sign": {"agree": 1, "disagree": 0, "too_close_to_tell": 4}, "on_each_pair's_order": {"agree": 4, "disagree": 0, "too_close_to_tell": 6}, "mean_difference": -0.02, "mean_absolute_difference_as_percent_of_the_mean_size": null, "mean_absolute_difference_in_changes_between_members_as_percent_of_their_mean_size": 13.0}}}]}